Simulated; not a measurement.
{"formula": "Ag2SeBr8", "space_group": "P-1", "property": "band gap", "method": {"name": "HSE06, without phonons or spin–orbit coupling, but for the values that name the coupling", "program": "dft", "known_error": "In our tests on 80 compounds of Cu or Ag, HSE06 missed the measured gap by 0.35 eV on average, and was usually too narrow."}, "notes": ["Coordinates of k are in the reciprocal axes of the conventional cell."], "values": {"band_gap_eV": 1.68, "gap_type": "indirect", "valence_top_at": "zone-boundary point k = (0, 0.5, −0.5)", "conduction_bottom_at": "zone-boundary point k = (0.5, 0, −0.5)", "least_direct_gap_eV": 1.85, "least_direct_gap_at": "zone-boundary point k = (0.5, 0, −0.5)", "band_gap_with_spin_orbit_eV": 1.66}, "structure": {"cell": {"a": 7.088, "b": 6.7, "c": 7.043, "alpha": 92.26, "beta": 101, "gamma": 101.3}, "sites": [["Ag", "2i", 0.4463, 0.7658, 0.9197], ["Se", "1a", 0, 0, 0], ["Br", "2i", 0.1112, 0.8545, 0.7063], ["Br", "2i", 0.2054, 0.364, 0.958], ["Br", "2i", 0.3031, 0.9201, 0.2346], ["Br", "2i", 0.3893, 0.4414, 0.6003]], "relaxed_in": "r²SCAN+rVV10", "starting_structure": "a calculated one from the Alexandria database"}, "ground_state": {"method": "r²SCAN+rVV10", "program": "dft", "energy_above_hull_meV_per_atom": 47, "band_gap_eV": 1.01, "magnetic_order": "none"}, "notes_on_the_results": {"notes": ["The gap with spin–orbit coupling is HSE06's, less the 0.02 eV that the coupling takes from the gap in r²SCAN on this structure."]}, "run_times": {"this_property": ["HSE06 single point with band energies (11 atoms, 48 k-points, bands at 7 k-points): 36 s on 32 vCPUs (Intel Xeon).", "r²SCAN single point (11 atoms, 36 k-points): 18 s on 4 vCPUs (Intel Xeon).", "r²SCAN single point (11 atoms, 144 k-points): 6 s on 16 vCPUs (AMD EPYC).", "r²SCAN single point with band energies, 2 runs (11 atoms, 36 k-points): 7 s (bands at 44 k-points) and 10 s (bands at 139 k-points) on 16 vCPUs.", "r²SCAN single point with band energies (11 atoms, 36 k-points, bands at 30 k-points): 24 s on 4 vCPUs (Intel Xeon).", "r²SCAN+SOC single point with band energies (11 atoms, 36 k-points, with a search for the band edges over many further k-points): 21 s on 16 vCPUs (Intel Xeon).", "Together these used 34 vCPU-minutes.", "Of these, the runs added for a study of the band edges with spin–orbit coupling (methods run: r²SCAN, r²SCAN+SOC) used 15 vCPU-minutes.", "A calculation may also rest on runs that weren't added for it."]}}